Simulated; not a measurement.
{"formula": "SbI3", "space_group": "R-3", "property": "an insulator's quasiparticle gap, as photoemission measures it", "method": {"name": "a repeat of G₀W₀, starting from the crystal as relaxed in r²SCAN+rVV10", "program": "VASP 6.6.1", "settings": {"start": "r²SCAN"}, "as_run": ["G₀W₀ was repeated only on a coarser k-mesh and with the smaller bases, with no estimate of the repeat's own error. The corrections for finer meshes and for the largest basis are our DFT code's in both results, and are unchecked."], "by_quantity": ["band gap, least direct gap: G₀W₀ from r²SCAN"], "the_first_calculation_in_general": "One step of many-body perturbation theory corrects a starting functional's band edges for screened exchange and correlation. Excitons, phonons and spin–orbit coupling, which usually lower absorption edges, are left out. Started from r²SCAN it averaged 0.1 eV above 24 simple solids' measured gaps, and started from HSE06 0.3, scattering by 0.2. From r²SCAN, shallow filled d levels left gaps too narrow, by 1.4 eV in CuCl and 0.5 in ZnO, probably partly because our basis is incomplete. Our DFT code calculates the quasiparticle levels. Our own scripts extrapolate them in plane waves and k-points, interpolate the corrections onto the crystal's denser bands, and for heavy atoms may estimate spin–orbit coupling from its effect in r²SCAN."}, "caution": "Some of these results are doubtful; see the notes after them.", "values": {"band_gap_by_G₀W₀_from_r²SCAN_in_eV": 3.0, "least_direct_gap_by_G₀W₀_from_r²SCAN_in_eV": 3.0, "excess_of_the_least_direct_gap_over_the_band_gap_by_G₀W₀_from_r²SCAN_in_eV": 0}, "structure": {"cell": {"a": 7.423, "c": 20.701}, "sites": [["Sb", "6c", 0, 0, 0.1683], ["I", "18f", 0.0057, 0.3366, 0.919]], "relaxed_in": "r²SCAN+rVV10", "starting_structure": "a measured one from the Crystallography Open Database"}, "notes_on_the_results": {"notes": ["VASP repeated G₀W₀ from r²SCAN on the ground state's structure, with its own PAW files, on 4 k-points. A band edge lies off that mesh, so the two codes are taken to differ there as they do on it. VASP also repeated the runs that extrapolate the basis, up to a cutoff of 165 eV in the screening, on a coarse mesh. The corrections for finer meshes and higher cutoffs are our DFT code's.", "Band gap by G₀W₀: 3.00 eV with VASP's runs in place of those of our DFT code, against 3.00 from our DFT code alone.", "G₀W₀ was repeated only on a coarser k-mesh and with the smaller bases, with no estimate of the repeat's own error. The corrections for finer meshes and for the largest basis are our DFT code's in both results, and are unchecked."]}, "run_times": {"this_calculation": ["VASP, G₀W₀@r²SCAN quasiparticle energies with their ground state, 2 runs (8 atoms, 4 k-points): 6.2 min (848 bands, 100 eV screening cutoff) and 11 min (896 bands, 105 eV screening cutoff) on 16 vCPUs.", "VASP, G₀W₀@r²SCAN quasiparticle energies with their ground state (8 atoms, 4 k-points, 1,680 bands, 165 eV screening cutoff): 6.1 min on 60 vCPUs (AMD EPYC).", "Together these used 11 vCPU-hours."]}}